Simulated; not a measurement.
{"material": "amorphous Ti₆₁Ta₃₉ oxide", "family": "optical oxide films and glasses", "design": {"base": "Ta", "second": "Ti", "second_percent": 61, "third": null, "third_percent": 0, "fourth": null, "fourth_percent": 0}, "nominal_atomic_percent": {"O": 68.7, "Ta": 12.21, "Ti": 19.09}, "method": "One cell of this glass, which learned potentials quenched from the melt and DFT then relaxed. One cell's values scatter about the glass's. Springs kept the hot anions from pairing. So fast a quench leaves more disorder than a real glass has, and the composition may really crystallise or unmix. VASP then calculated the cells in r²SCAN+rVV10 at one k-point, without spin. A cell counts as relaxed if no force is over 0.15 eV/Å. A learned potential proposes how the ions follow a strain or a field, and directions in which it slides are pinned. That can leave one cell's modulus a fifth too high. The moduli are Voigt's averages, an upper bound. Neighbours are counted within 1.32 times the cation's usual distance to its three nearest anions, and their means are over the cations. The mean bond length averages each kind of bond's median. The formation energy is from the elements' crystals and molecules, whose runs had their own cutoff and k-meshes, with no correction. The electrons' responses are plain r²SCAN's. The spectrum is of independent electrons on a finer mesh, with the empty bands raised by HSE06's shift. Tauc's line is fitted where α is 30,000 to 200,000 per cm, and no gap is given where it ends well below the cells' lowest transitions. The index is at 633 nm, from ε∞ in a finite field, with that spectrum's dispersion.", "check_against_measurements": {"summary": "Against measurements on dense films and bulk glasses of oxides and oxynitrides, this method's mean error, and its root-mean-square error in a change, were: density 1% low and 5% (45 cases); Young's modulus 18% low and 21% (29 cases); index 1% high and 3% (34 cases); dielectric constant κ 3% low and 37% (76 cases); Tauc gap 13% low and 23% (31 cases, and 1 with no value). Over amorphous materials of all sorts, they were 1% high and 2% for 50 bond lengths, and 1% high and 13% for 53 coordination numbers. No formation energy or thermal conductivity was compared.", "properties": {"density": {"bar": "met", "least_change_taken_as_resolved": "12%"}, "Young's modulus": {"bar": "missed, with an error in a change of 21% (23% among films), against a bar of 11% and 64% for predicting no change", "least_change_taken_as_resolved": "26%"}, "refractive index": {"bar": "missed, with an error in a change of 4.1% among films, against a bar of 3.5% and 19% for predicting no change", "least_change_taken_as_resolved": "7%"}, "dielectric constant κ": {"bar": "missed, with an error in a change of 37% (45% among films), against a bar of 15% and 90% for predicting no change", "least_change_taken_as_resolved": "57%"}, "Tauc gap": {"bar": "missed, with an error in a change of 23%, against a bar of 9% and 39% for predicting no change", "least_change_taken_as_resolved": "26%"}, "mean bond length": {"bar": "missed, with an error in a change of 2.7% among films, against a bar of 2% and 22% for predicting no change", "least_change_taken_as_resolved": "4%"}, "mean coordination number": {"bar": "missed, with an error in a change of 13% (15% among films), against a bar of 10% and 69% for predicting no change", "least_change_taken_as_resolved": "17%"}}}, "atoms_in_the_cell": {"O": 68, "Ta": 12, "Ti": 19}, "density_g_per_cm3": 5.644, "youngs_modulus_gpa": 115.605, "mean_coordination": 5.71, "mean_bond_length_angstrom": 1.963, "formation_energy_ev_per_atom": -3.175, "static_dielectric_constant": 27.368, "refractive_index": 2.289, "tauc_gap_ev": 4.194, "bulk_modulus_gpa": 101.125, "shear_modulus_gpa": 44.142, "electronic_dielectric_constant": 4.964, "hse06_gap_between_levels_at_gamma_ev": 4.193, "failures": [], "structure_from_the_learned_potential": {"cubic_cell_side_angstrom": 10.773, "positions_angstrom": {"O": [[4.437, 7.237, 9.562], [4.897, 4.717, 10.056], [4.077, 0.969, 9.107], [6.676, 10.527, 1.74], [2.784, 5.197, 1.283], [2.48, 4.234, 5.467], [9.598, 8.014, 5.031], [8.517, 5.672, 1.966], [0.475, 7.118, 1.546], [6.965, 7.034, 5.714], [2.85, 9.697, 5.929], [5.704, 6.327, 1.47], [3.173, 7.61, 1.354], [7.667, 9.426, 6.823], [8.793, 8.584, 1.131], [9.297, 9.147, 9.012], [2.107, 0.071, 1.344], [8.873, 0.726, 1.383], [4.52, 9.511, 0.358], [0.621, 1.995, 2.641], [1.302, 7.135, 4.955], [9.924, 2.986, 7.4], [7.652, 1.297, 6.884], [8.115, 3.17, 0.986], [9.148, 6.5, 10.355], [2.953, 2.929, 10.727], [0.093, 4.364, 0.496], [1.307, 4.865, 3.225], [6.925, 7.753, 9.552], [9.082, 6.713, 7.522], [0.176, 9.785, 0.015], [10.562, 10.435, 5.41], [7.883, 4.053, 6.441], [6.781, 1.95, 3.245], [2.354, 9.084, 8.665], [6.236, 2.749, 8.683], [3.516, 6.853, 7.193], [0.114, 1.78, 10.646], [0.519, 2.627, 5.097], [6.853, 10.452, 9.499], [5.412, 0.216, 5.231], [5.615, 2.076, 0.524], [4.133, 10.258, 3.167], [8.779, 1.656, 9.171], [3.928, 3.678, 7.969], [3.41, 1.343, 6.572], [1.147, 3.423, 8.861], [6.35, 5.71, 7.937], [4.757, 9.515, 7.998], [5.753, 2.809, 5.591], [1.155, 5.992, 7.249], [2.536, 5.725, 9.578], [3.477, 6.426, 3.94], [7.896, 10.347, 4.319], [1.506, 0.554, 8.578], [0.603, 8.543, 6.941], [1.737, 0.253, 4.194], [10.277, 10.326, 2.863], [8.964, 2.014, 4.657], [4.72, 5.1, 6.093], [7.391, 8.101, 3.304], [10.153, 0.224, 7.767], [0.538, 7.633, 9.432], [3.385, 2.31, 4.193], [8.271, 4.484, 9.376], [1.944, 8.657, 3.198], [10.027, 5.172, 5.26], [6.678, 5.136, 3.977]], "Ta": [[1.261, 9.241, 5.004], [3.966, 3.1, 6.083], [4.633, 2.603, 9.828], [0.257, 0.522, 1.271], [5.524, 9.064, 9.631], [10.474, 6.712, 6.248], [8.242, 9.844, 2.371], [6.908, 1.242, 5.045], [9.05, 4.665, 0.443], [0.079, 1.857, 8.76], [4.153, 6.161, 0.414], [8.265, 10.53, 8.218]], "Ti": [[2.034, 7.171, 8.459], [3.552, 0.408, 4.635], [7.947, 6.42, 8.89], [0.409, 9.55, 8.629], [1.746, 4.204, 10.407], [7.881, 8.541, 5.216], [7.875, 2.94, 8.149], [3.265, 10.609, 7.896], [1.67, 3.251, 3.781], [10.554, 1.005, 4.243], [7.127, 1.641, 1.514], [4.583, 5.546, 8.208], [10.294, 7.931, 0.265], [3.241, 9.526, 1.815], [9.595, 3.453, 5.705], [1.967, 6.67, 2.644], [2.867, 6.066, 5.537], [7.045, 6.365, 2.715], [6.565, 5.277, 5.786]]}}, "structure_relaxed_by_dft": {"cubic_cell_side_angstrom": 10.704, "positions_angstrom": {"O": [[4.297, 7.179, 9.496], [4.934, 4.711, 10.0], [4.087, 0.94, 9.051], [6.653, 10.502, 1.643], [2.815, 5.102, 1.387], [2.42, 4.234, 5.442], [9.529, 7.983, 4.975], [8.396, 5.744, 2.102], [0.455, 7.124, 1.531], [6.976, 6.727, 5.16], [2.844, 9.622, 5.868], [5.639, 6.294, 1.629], [3.121, 7.556, 1.332], [7.534, 9.233, 6.756], [8.74, 8.609, 1.037], [9.225, 8.98, 8.893], [2.111, 0.071, 1.324], [8.858, 0.82, 1.425], [4.496, 9.446, 0.361], [0.653, 2.017, 2.595], [1.275, 7.1, 4.886], [9.876, 2.95, 7.349], [7.638, 1.242, 6.856], [8.017, 3.233, 1.05], [9.087, 6.484, 10.304], [2.941, 2.9, 10.681], [0.048, 4.387, 0.611], [1.244, 4.876, 3.226], [6.819, 7.633, 9.568], [8.969, 6.661, 7.416], [0.167, 9.802, 10.619], [10.462, 10.417, 5.378], [7.873, 3.982, 6.394], [6.658, 1.933, 3.257], [2.363, 9.04, 8.64], [6.214, 2.724, 8.618], [3.526, 6.808, 7.169], [0.207, 1.876, 10.597], [0.543, 2.601, 5.044], [6.821, 10.356, 9.428], [5.372, 0.218, 5.263], [5.565, 2.09, 0.543], [4.154, 10.201, 3.149], [8.753, 1.638, 9.16], [3.903, 3.656, 7.948], [3.362, 1.344, 6.527], [1.132, 3.447, 8.779], [6.347, 5.693, 7.792], [4.749, 9.423, 7.9], [5.74, 2.837, 5.625], [1.19, 6.019, 7.249], [2.494, 5.631, 9.642], [3.467, 6.418, 3.92], [7.867, 10.302, 4.313], [1.512, 0.559, 8.444], [0.567, 8.541, 6.848], [1.727, 0.283, 4.16], [10.246, 10.232, 2.821], [8.9, 2.046, 4.585], [4.656, 5.064, 6.035], [7.317, 8.171, 3.21], [10.065, 0.203, 7.741], [0.576, 7.586, 9.364], [3.398, 2.327, 4.163], [8.207, 4.474, 9.365], [1.949, 8.627, 3.171], [9.999, 5.155, 5.219], [6.52, 4.706, 3.829]], "Ta": [[1.233, 9.205, 4.963], [3.906, 3.106, 6.041], [4.608, 2.606, 9.758], [0.266, 0.546, 1.244], [5.472, 8.983, 9.562], [10.44, 6.692, 6.233], [8.197, 9.801, 2.334], [6.881, 1.22, 5.025], [8.949, 4.739, 0.563], [0.075, 1.843, 8.708], [4.133, 6.081, 0.502], [8.191, 10.38, 8.116]], "Ti": [[2.168, 7.121, 8.547], [3.548, 0.407, 4.592], [7.888, 6.359, 8.825], [0.422, 9.482, 8.559], [1.657, 4.108, 10.381], [7.806, 8.434, 5.105], [7.868, 2.924, 8.135], [3.275, 10.552, 7.818], [1.682, 3.256, 3.712], [10.481, 1.015, 4.189], [7.069, 1.68, 1.529], [4.614, 5.501, 8.161], [10.229, 7.913, 0.225], [3.234, 9.461, 1.806], [9.583, 3.443, 5.645], [1.932, 6.65, 2.654], [2.85, 6.056, 5.524], [6.917, 6.296, 2.965], [6.488, 4.97, 5.593]]}}, "run_times": ["melt and quench on the learned potential PET-MAD-S 1.6 (99 atoms): 8,583 s on 4 vCPUs (AMD EPYC).", "r²SCAN+rVV10 relaxation in VASP, 6 runs (99 atoms): 560 to 6,851 s each on 16 vCPUs (AMD EPYC, Intel Xeon).", "r²SCAN response to a field in VASP, 4 runs (99 atoms): 986 to 2,156 s each on 16 vCPUs (AMD EPYC, Intel Xeon).", "r²SCAN+rVV10 force constants in VASP, 4 runs (99 atoms): 623 to 2,097 s each on 16 vCPUs (AMD EPYC, Intel Xeon).", "r²SCAN+rVV10 elastic constants in VASP, 6 runs (99 atoms): 1,019 to 1,983 s each on 16 vCPUs (AMD EPYC, Intel Xeon).", "HSE06 levels in VASP, 4 runs (99 atoms): 167 to 314 s each on 16 vCPUs (AMD EPYC, Intel Xeon).", "r²SCAN optical spectrum in VASP, 4 runs (99 atoms): 565 to 1,116 s each on 16 vCPUs (AMD EPYC, Intel Xeon).", "melt and quench on the learned potential PET-MAD-S 1.6 (with VASP's single points, to correct its pressure), 5 runs (99 atoms): 10,974 to 11,655 s each on 4 vCPUs (AMD EPYC)."]}